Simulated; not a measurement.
{"formula": "V2Zn2Ga", "space_group": "Cmcm", "property": "orbital make-up of the electronic states", "method": {"name": "r²SCAN, with Löwdin's projections of the states", "program": "our DFT code", "known_error": "In our tests on 61 crystals, our DFT code and VASP agreed within 0.05 eV on a centre and 1 point on a share nine times in ten, but another choice of orbitals often changes a share by 10 to 60% of itself, and typically moves a centre by 0.1 eV, or by 0.3 for an early metal's d and 0.7 for a metal's p."}, "notes": ["Our DFT code projects the states on free atoms' orbitals, made orthogonal by Löwdin's method, and our own script averages over energy, so counts and shares are approximate.", "A shell's centre is the mean energy of the middle 80% of its filled states, over all its element's atoms, and its marks are the means around their 10% and 90% points. Its count includes its share of the bonds, so a formally empty shell has one too.", "In our tests against measurement (in arXiv:1505.05245 and arXiv:2007.11150), r²SCAN put the d states of Zn and Cd 1.6 to 3.2 eV too high.", "Energies are from the Fermi level, and states are counted down to −17 eV. A shell may have gaps between its marks, so its centre is a mean and needn't be a level. Weight in a distant band can pull a mark far out, and the centre too.", "Densities of states are of both spins, and are converged to about 5%, except beside narrow peaks and in dips. Those at the Fermi level are averaged over about 0.1 eV, so beside a steep edge they take in its tail.", "The rest of the states lies in shells that aren't named, such as most elements' outer s, or in no orbital, as between the atoms. Most metals' empty p shells aren't projected on, so their neighbours' counts and shares take in part of that weight."], "caution": "The crystal's structure or ground state is in some doubt; see the notes after the results.", "structure": {"cell": {"a": 4.196, "b": 20.728, "c": 3.254}, "sites": [["V", "4c", 0, 0.1466, 0.25], ["V", "4c", 0, 0.7597, 0.25], ["Zn", "4c", 0, 0.5548, 0.25], ["Zn", "4c", 0, 0.9533, 0.25], ["Ga", "4c", 0, 0.3399, 0.25]], "relaxed_in": "r²SCAN", "starting_structure": "a calculated one from the Alexandria database"}, "values": {"filled_shells": {"V 3d": {"electrons_per_atom": 4.0, "centre_eV": -1.38, "lower_mark_eV": -3.6, "upper_mark_eV": -0.4}, "Zn 3d": {"electrons_per_atom": 10.0, "centre_eV": -7.93, "lower_mark_eV": -8.5, "upper_mark_eV": -7.4}, "Ga 4s": {"electrons_per_atom": 1.3, "centre_eV": -7.06, "lower_mark_eV": -9.2, "upper_mark_eV": -3.5}, "Ga 4p": {"electrons_per_atom": 2.8, "centre_eV": -3.21, "lower_mark_eV": -6.8, "upper_mark_eV": -1.0}}, "states_at_the_fermi_level_per_eV_per_atom": 0.38, "mean_states_per_eV_per_atom_in_ranges_from_the_fermi_level": {"−1.5 to 0 eV": 0.85, "−0.3 to 0 eV": 0.47, "0 to 0.3 eV": 0.33, "0 to 1.5 eV": 0.46}, "shares_at_the_fermi_level_percent": {"V 3d": 76, "Ga 4p": 7, "Zn 3d": 1, "the rest": 16}, "states_at_the_fermi_level_per_eV_per_atom_of_its_element": {"V 3d": 0.73, "Zn 3d": 0.006, "Ga 4s": 0.004, "Ga 4p": 0.13}}, "ground_state": {"method": "r²SCAN", "program": "our DFT code", "energy_above_hull_meV_per_atom": 53, "magnetic_order": "antiferromagnetic"}, "notes_on_the_results": {"notes": ["Within 1.5 eV of the Fermi level the density of states, per eV and atom and averaged over about 0.1 eV, is highest (1.18) at −0.90 eV. It stays above half of that from −1.63 to −0.23 eV, which reaches beyond those 1.5 eV. Within 1.5 eV of the Fermi level it is lowest (0.30) at +0.25 eV.", "The remaining notes are on the crystal's structure and ground state.", "Only some starts reach its moments, and DFT often gives such a metal moments that the real one lacks, so this one's may not be real."]}, "run_times": {"this_property": ["Our DFT code, r²SCAN single point with density of states (10 atoms, 891 k-points, 5,120-point k-mesh for the density of states, spin-polarised): 5.5 min on 16 vCPUs (AMD EPYC)."]}}